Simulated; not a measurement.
{"material": "amorphous Al₄₅Ge₃₉B₁₆ oxide", "family": "silicate glasses and oxynitrides", "design": {"base": "Al", "second": "B", "second_percent": 16, "third": "Ge", "third_percent": 39, "fourth": null, "fourth_percent": 0, "nitrogen": 0}, "nominal_atomic_percent": {"Al": 16.7, "B": 5.94, "Ge": 14.47, "O": 62.89}, "method": "One cell of this glass, which learned potentials quenched from the melt and DFT then relaxed. One cell's values scatter about the glass's. Springs kept the hot anions from pairing. So fast a quench leaves more disorder than a real glass has, and the composition may really crystallise or unmix. VASP then calculated the cells in r²SCAN+rVV10 at one k-point, without spin. A cell counts as relaxed if no force is over 0.15 eV/Å. A learned potential proposes how the ions follow a strain or a field, and directions in which it slides are pinned. That can leave one cell's modulus a fifth too high. The moduli are Voigt's averages, an upper bound. Neighbours are counted within 1.32 times the cation's usual distance to its three nearest anions, and their means are over the cations. The mean bond length averages each kind of bond's median. The formation energy is from the elements' crystals and molecules, whose runs had their own cutoff and k-meshes, with no correction. The electrons' responses are plain r²SCAN's. The spectrum is of independent electrons on a finer mesh, with the empty bands raised by HSE06's shift. Tauc's line is fitted where α is 30,000 to 200,000 per cm, and no gap is given where it ends well below the cells' lowest transitions. The index is at 633 nm, from ε∞ in a finite field, with that spectrum's dispersion.", "check_against_measurements": {"summary": "Against measurements on dense films and bulk glasses of oxides and oxynitrides, this method's mean error, and its root-mean-square error in a change, were: density 1% low and 5% (45 cases); Young's modulus 18% low and 21% (29 cases); index 1% high and 3% (34 cases); dielectric constant κ 3% low and 37% (76 cases); Tauc gap 13% low and 23% (31 cases, and 1 with no value). Over amorphous materials of all sorts, they were 1% high and 2% for 50 bond lengths, and 1% high and 13% for 53 coordination numbers. No formation energy or thermal conductivity was compared.", "properties": {"density": {"bar": "met", "least_change_taken_as_resolved": "12%"}, "Young's modulus": {"bar": "missed, with an error in a change of 21% (23% among films), against a bar of 11% and 64% for predicting no change", "least_change_taken_as_resolved": "26%"}, "refractive index": {"bar": "missed, with an error in a change of 4.1% among films, against a bar of 3.5% and 19% for predicting no change", "least_change_taken_as_resolved": "7%"}, "dielectric constant κ": {"bar": "missed, with an error in a change of 37% (45% among films), against a bar of 15% and 90% for predicting no change", "least_change_taken_as_resolved": "57%"}, "Tauc gap": {"bar": "missed, with an error in a change of 23%, against a bar of 9% and 39% for predicting no change", "least_change_taken_as_resolved": "26%"}, "mean bond length": {"bar": "missed, with an error in a change of 2.7% among films, against a bar of 2% and 22% for predicting no change", "least_change_taken_as_resolved": "4%"}, "mean coordination number": {"bar": "missed, with an error in a change of 13% (15% among films), against a bar of 10% and 69% for predicting no change", "least_change_taken_as_resolved": "17%"}}}, "atoms_in_the_cell": {"Al": 16, "B": 6, "Ge": 14, "O": 61}, "density_g_per_cm3": 3.606, "youngs_modulus_gpa": 89.298, "mean_coordination": 4.306, "mean_bond_length_angstrom": 1.749, "formation_energy_ev_per_atom": -2.464, "static_dielectric_constant": 7.09, "refractive_index": 1.688, "tauc_gap_ev": 4.619, "bulk_modulus_gpa": 70.585, "shear_modulus_gpa": 34.635, "electronic_dielectric_constant": 2.8, "hse06_gap_between_levels_at_gamma_ev": 4.55, "failures": [], "structure_from_the_learned_potential": {"cubic_cell_side_angstrom": 10.462, "positions_angstrom": {"Al": [[5.056, 10.098, 3.592], [4.679, 5.101, 3.034], [0.524, 3.312, 2.63], [1.887, 5.253, 0.946], [3.767, 5.614, 8.358], [4.063, 4.204, 5.515], [10.149, 3.735, 0.052], [6.684, 4.013, 4.542], [9.837, 5.841, 3.215], [2.905, 2.677, 1.347], [2.801, 2.715, 7.373], [4.623, 4.487, 0.228], [3.557, 7.39, 4.268], [4.992, 1.141, 0.396], [6.578, 7.411, 4.344], [1.754, 7.819, 9.45]], "B": [[0.122, 1.889, 8.289], [0.069, 5.963, 9.163], [9.67, 3.798, 4.936], [10.345, 5.048, 6.865], [2.826, 7.718, 1.688], [4.117, 7.972, 8.129]], "Ge": [[2.396, 1.471, 4.448], [6.069, 8.723, 9.802], [1.968, 10.157, 0.758], [10.264, 0.016, 6.111], [8.008, 7.752, 1.736], [7.356, 1.073, 5.559], [9.301, 10.35, 0.934], [6.788, 7.058, 7.403], [0.584, 7.596, 5.359], [6.978, 1.39, 2.395], [4.958, 0.23, 7.747], [6.524, 4.171, 7.864], [7.67, 4.32, 1.506], [7.964, 2.132, 9.725]], "O": [[3.671, 0.382, 4.195], [5.546, 0.012, 9.522], [2.197, 8.066, 5.0], [7.177, 3.146, 2.841], [8.444, 0.391, 9.949], [5.936, 4.955, 1.371], [3.281, 4.412, 7.193], [3.757, 5.689, 4.604], [8.767, 0.139, 5.254], [2.072, 7.125, 0.699], [10.295, 4.999, 8.236], [5.306, 4.721, 9.018], [0.242, 5.407, 10.43], [9.33, 8.594, 0.967], [8.498, 0.564, 2.323], [0.851, 5.113, 2.568], [1.83, 9.523, 9.644], [4.984, 6.88, 7.484], [6.363, 0.246, 6.735], [2.884, 2.718, 5.583], [4.097, 1.682, 7.902], [7.604, 2.753, 5.444], [8.119, 3.963, 10.244], [3.097, 5.155, 9.948], [7.573, 8.314, 3.266], [4.376, 2.771, 0.298], [10.402, 2.926, 4.232], [7.306, 7.557, 5.884], [10.164, 7.391, 3.873], [10.434, 8.796, 6.476], [4.147, 9.202, 7.418], [4.956, 3.587, 4.031], [2.699, 9.059, 1.935], [2.049, 2.29, 2.918], [9.954, 0.935, 7.569], [6.725, 1.928, 0.598], [0.219, 7.254, 8.951], [7.598, 5.564, 7.854], [1.342, 3.343, 0.79], [7.072, 2.535, 8.259], [7.198, 8.331, 8.554], [5.502, 0.33, 1.942], [8.892, 4.775, 4.293], [6.445, 0.718, 4.059], [9.437, 3.445, 1.673], [3.167, 0.931, 0.807], [9.803, 2.449, 9.333], [2.856, 7.234, 8.184], [0.463, 0.464, 1.212], [5.056, 8.416, 4.227], [4.509, 8.033, 9.551], [8.513, 5.999, 1.875], [3.637, 6.997, 2.497], [3.432, 4.47, 1.82], [1.365, 2.328, 8.182], [0.484, 6.036, 6.162], [9.877, 3.909, 6.299], [6.287, 5.733, 3.853], [1.165, 0.523, 5.188], [6.526, 8.102, 0.864], [5.779, 4.298, 6.267]]}}, "structure_relaxed_by_dft": {"cubic_cell_side_angstrom": 10.466, "positions_angstrom": {"Al": [[5.065, 10.108, 3.596], [4.675, 5.118, 3.028], [0.512, 3.299, 2.627], [1.879, 5.257, 0.95], [3.77, 5.62, 8.359], [4.067, 4.203, 5.511], [10.144, 3.74, 0.044], [6.694, 4.023, 4.53], [9.832, 5.834, 3.227], [2.905, 2.686, 1.345], [2.802, 2.723, 7.37], [4.62, 4.504, 0.229], [3.57, 7.396, 4.281], [4.993, 1.151, 0.403], [6.583, 7.416, 4.345], [1.752, 7.825, 9.459]], "B": [[0.122, 1.883, 8.288], [0.059, 5.974, 9.171], [9.646, 3.77, 4.942], [10.344, 5.038, 6.869], [2.837, 7.721, 1.694], [4.115, 7.981, 8.142]], "Ge": [[2.394, 1.467, 4.446], [6.077, 8.744, 9.813], [1.972, 10.164, 0.762], [10.267, 0.005, 6.115], [8.022, 7.761, 1.747], [7.369, 1.078, 5.562], [9.305, 10.353, 0.925], [6.797, 7.063, 7.412], [0.589, 7.589, 5.365], [6.981, 1.392, 2.397], [4.963, 0.238, 7.746], [6.524, 4.168, 7.866], [7.667, 4.324, 1.501], [7.967, 2.132, 9.723]], "O": [[3.68, 0.385, 4.205], [5.547, 0.029, 9.526], [2.201, 8.062, 5.005], [7.178, 3.154, 2.842], [8.437, 0.381, 9.942], [5.934, 4.967, 1.371], [3.287, 4.417, 7.189], [3.762, 5.696, 4.612], [8.779, 0.142, 5.244], [2.072, 7.128, 0.707], [10.292, 5.004, 8.244], [5.303, 4.72, 9.021], [0.241, 5.412, 10.438], [9.351, 8.591, 0.966], [8.502, 0.556, 2.32], [0.839, 5.101, 2.576], [1.832, 9.527, 9.649], [4.989, 6.883, 7.497], [6.372, 0.249, 6.738], [2.884, 2.723, 5.579], [4.101, 1.695, 7.9], [7.624, 2.763, 5.435], [8.12, 3.971, 10.238], [3.095, 5.166, 9.95], [7.594, 8.321, 3.284], [4.388, 2.786, 0.315], [10.388, 2.906, 4.229], [7.312, 7.558, 5.885], [10.173, 7.387, 3.875], [10.439, 8.787, 6.49], [4.146, 9.213, 7.424], [4.96, 3.598, 4.023], [2.717, 9.066, 1.937], [2.048, 2.294, 2.915], [9.954, 0.925, 7.574], [6.731, 1.931, 0.599], [0.212, 7.267, 8.963], [7.607, 5.56, 7.86], [1.337, 3.346, 0.786], [7.071, 2.526, 8.252], [7.212, 8.33, 8.571], [5.496, 0.33, 1.944], [8.876, 4.763, 4.296], [6.452, 0.72, 4.064], [9.435, 3.435, 1.663], [3.167, 0.944, 0.796], [9.807, 2.444, 9.337], [2.855, 7.237, 8.195], [0.466, 0.47, 1.214], [5.064, 8.425, 4.229], [4.514, 8.044, 9.569], [8.518, 5.999, 1.881], [3.65, 6.996, 2.507], [3.422, 4.481, 1.819], [1.366, 2.329, 8.173], [0.489, 6.018, 6.156], [9.869, 3.897, 6.306], [6.29, 5.744, 3.847], [1.169, 0.508, 5.188], [6.538, 8.14, 0.882], [5.783, 4.294, 6.263]]}}, "run_times": ["melt and quench on the learned potential PET-MAD-S 1.6 (with VASP's single points, to correct its pressure), 6 runs (97 to 100 atoms): 5,701 to 7,486 s each on 4 vCPUs (AMD EPYC).", "r²SCAN+rVV10 relaxation in VASP, 6 runs (97 to 100 atoms): 433 to 2,317 s each on 16 vCPUs (AMD EPYC).", "r²SCAN response to a field in VASP, 4 runs (97 to 100 atoms): 971 to 3,506 s each on 16 vCPUs (AMD EPYC).", "r²SCAN+rVV10 force constants in VASP, 4 runs (97 to 100 atoms): 698 to 1,439 s each on 16 vCPUs (AMD EPYC).", "r²SCAN+rVV10 elastic constants in VASP, 6 runs (97 to 100 atoms): 1,147 to 2,017 s each on 16 vCPUs (AMD EPYC, Intel Xeon).", "HSE06 levels in VASP, 4 runs (97 to 100 atoms): 146 to 198 s each on 16 vCPUs (AMD EPYC).", "r²SCAN optical spectrum in VASP, 4 runs (97 to 100 atoms): 375 to 757 s each on 16 vCPUs (AMD EPYC, Intel Xeon)."]}